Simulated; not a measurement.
{"formula": "Tb3AlC", "space_group": "Pm-3m", "property": "optical response and colour of a metal", "method": {"name": "r²SCAN", "program": "our DFT code", "known_error": "In our tests on 21 metals, its reflectance near 633 nm missed the measured one by 4 percentage points in the median, but by 19 to 28 in copper, TiN and AuAl₂, and in an earlier test by 38 in VN."}, "notes": ["The spectrum is that of independent particles, without local fields or spin–orbit coupling. The free electrons' damping isn't calculated, but taken as 0.1 eV. The transitions between bands are smeared by 0.1 eV, and their lifetimes, which would smooth peaks and dips, are left out.", "A reflectance is a flat surface's at normal incidence, and the colour is that of its mirror reflection in daylight. They and ε are means over polarisations. The film is free-standing and has that mean ε, and the sunlight is AM1.5G. The sphere is far smaller than the wavelength, and a value for a range is a mean over photon energy.", "The 4f electrons of Tb are held in the core, so every transition from or to them is missing.", "The remaining notes are on the crystal's structure and ground state.", "Tb is calculated as trivalent, with its 4f electrons held in the core, so their moment and levels are left out. Its PAW file is pslibrary's, regenerated with an added f projector that was set by agreement with VASP."], "caution": "Some of these results are doubtful; see the notes after them.", "structure": {"cell": {"a": 4.905}, "sites": [["Tb", "3c", 0, 0.5, 0.5], ["Al", "1a", 0, 0, 0], ["C", "1b", 0.5, 0.5, 0.5]], "relaxed_in": "r²SCAN", "starting_structure": "a calculated one from the Materials Project"}, "values": {"unscreened_plasma_energy_of_free_electrons_eV": null, "lowest_plasmon_eV": null, "interband_onset_eV": null, "reflectance_percent": {"450 nm": 58, "550 nm": 48, "633 nm": 47, "650 nm": 46}, "permittivity_at_633_nm": {"ε1": 12, "ε2": 18}, "interband_ε2": {"0.5 eV": 29, "0.75 eV": 22, "1 eV": 18, "1.25 eV": 17, "1.5 eV": 14, "2 eV": 18, "3 eV": 13, "5 eV": 5.8}, "colour_CIELAB": {"L*": 74, "a*": 5, "b*": -8, "C*": 9}, "sunlight_absorbed_by_an_opaque_piece_percent": 53, "daylight_through_a_10_nm_film_percent": 24, "absorption_of_a_small_sphere_in_water_um2_per_um3": {"400 to 700 nm": 12, "700 to 1350 nm": 4.9}, "mean_interband_ε2_from_800_to_2500_nm": 19}, "ground_state": {"method": "r²SCAN", "program": "our DFT code", "energy_above_hull_meV_per_atom": 0, "magnetic_order_without_4f_moments": "none"}, "notes_on_the_results": {"notes": ["In this method it is a semimetal, whose few free carriers depend on how the Fermi level is smeared. Their plasma energy comes out about 0.9 eV, which is too rough to count as a value, and the plasmon gets none either.", "Up to 8 eV, the mean ε₂ of the transitions between bands has local peaks of 25 at 2.7 eV, 9.6 at 4.4 eV and 4.8 at 6.7 eV. It is already over 1 at 0.3 eV, the lowest energy that is looked at, so no onset is given.", "Between 0.5 and 5 eV, a small sphere of it in water absorbs with its most prominent peak at 4.08 eV, where its cross-section for each volume is 60 μm² per μm³ and ε is −1.6 + 6.8i. By 5 eV that cross-section has risen further, to 89. The sphere's plasmon needs ε₁ near −3.5 and a small ε₂.", "The remaining notes are on the crystal's structure and ground state.", "Learned potentials relaxed some other structures of this formula and put them higher, and DFT didn't calculate them, so one may still be lower.", "The ground state's bands, in r²SCAN, touch or overlap only slightly, and that functional can close a real gap."]}, "run_times": {"this_property": ["Our DFT code, r²SCAN single point with independent-particle optics (5 atoms, 500 k-points, 49 empty bands): 55 s on 4 vCPUs (AMD EPYC)."]}}